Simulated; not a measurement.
{"formula": "AgZn2AlTe4", "space_group": "I-42m", "property": "infrared spectrum", "method": {"name": "r²SCAN+rVV10, from the harmonic vibrations at Γ and the Born charges, with the response to a field in r²SCAN", "program": "dft", "known_error": "In our tests of r²SCAN on 200 measured infrared and Raman lines of 41 crystals, half of the frequencies were within 1.6% and nine in ten within 7%, soft ones worst, but no intensity was compared with a measurement."}, "notes": ["By symmetry, the optical modes are 2A1 + 2B1, seen in Raman spectra alone; 4B2 + 6E, seen in both Raman and infrared spectra; and A2, seen in neither.", "The lines are at their harmonic, transverse frequencies. Stability away from Γ wasn't calculated. Only some are described one by one, mostly the strongest. Intensities are areas, averaged over directions and for a mole of the formula as it's written. A relative one has the largest as 100. Brackets give the direction of the field that is absorbed. Only the main shares of the kinetic energy are given. A line with no motion named may still stretch bonds.", "The values leave out spin–orbit coupling.", "The remaining notes are on the crystal's structure and ground state.", "r²SCAN+rVV10 puts Cu's and Ag's filled d levels too high, so such a compound's gap is typically 0.6 to 1.1 eV too narrow, and can close.", "With spin–orbit coupling a gap in r²SCAN+rVV10 is usually too narrow, so it needn't be nearer the real one than the gap without."], "structure": {"cell": {"a": 6.202, "c": 12.132}, "sites": [["Ag", "2a", 0, 0, 0], ["Zn", "4d", 0, 0.5, 0.25], ["Al", "2b", 0, 0, 0.5], ["Te", "8i", 0.2405, 0.2405, 0.3718]], "relaxed_in": "r²SCAN+rVV10", "starting_structure": "a calculated one, made by putting other elements into a structure from the Materials Project or the Crystallography Open Database and relaxing it with the learned potential PET-OMat"}, "values": {"infrared_active_lines": 10, "strongest_line_cm-1": 306, "its_intensity_km_per_mol": 483, "total_intensity_km_per_mol": 1393, "highest_polar_longitudinal_frequency_cm-1": 330, "lines": [{"frequency_cm-1": 42, "symmetry": "E (⊥ c)", "relative_intensity": 0, "raman_active": true, "kinetic_energy": "Te 46%, Ag 35%, Zn 19%"}, {"frequency_cm-1": 130, "symmetry": "E (⊥ c)", "relative_intensity": 12, "raman_active": true, "kinetic_energy": "Ag 48%, Te 36%"}, {"frequency_cm-1": 143, "symmetry": "B2 (∥ c)", "relative_intensity": 3, "raman_active": true, "kinetic_energy": "Te 64%, Ag 33%"}, {"frequency_cm-1": 174, "symmetry": "B2 (∥ c)", "relative_intensity": 41, "raman_active": true, "kinetic_energy": "Zn 79%, Te 21%", "motion": "stretches Zn–Te"}, {"frequency_cm-1": 175, "symmetry": "E (⊥ c)", "relative_intensity": 71, "raman_active": true, "kinetic_energy": "Zn 58%, Te 42%", "motion": "stretches Zn–Te"}, {"frequency_cm-1": 306, "symmetry": "E (⊥ c)", "relative_intensity": 100, "raman_active": true, "kinetic_energy": "Al 88%", "motion": "stretches Al–Te"}, {"frequency_cm-1": 317, "symmetry": "B2 (∥ c)", "relative_intensity": 60, "raman_active": true, "kinetic_energy": "Al 88%", "motion": "stretches Al–Te"}], "all_absorbing_lines_cm-1": [42, 63, 77, 130, 143, 170, 174, 175, 306, 317], "their_relative_intensities": [0, 0, 2, 12, 3, 0, 41, 71, 100, 60]}, "ground_state": {"method": "r²SCAN+rVV10", "program": "dft", "energy_above_hull_meV_per_atom": 5, "magnetic_order": "none"}, "notes_on_the_results": {"notes": ["The Born charges, as means over directions and each element's atoms, are 0.97 for Ag, 2.09 for Zn, 2.41 for Al and −1.89 for Te."]}, "run_times": {"this_property": ["r²SCAN+rVV10 finite-difference Γ-point phonons with their ground state (8 atoms, 75 k-points): 2.6 min on 16 vCPUs (AMD EPYC).", "r²SCAN DFPT permittivity and Born charges with their ground state (8 atoms, 75 k-points, 672-point k-mesh for the field's response in a reduced basis): 3.8 min on 16 vCPUs (AMD EPYC).", "Together these used 1.7 vCPU-hours."]}}